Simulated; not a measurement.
{"material": "amorphous SiO₂/largely crystalline HfO₂ with an oxide layer of 75% Al and 25% Y", "family": "dipole layers between amorphous silica and largely crystalline hafnia", "design": {"dopant": "Al", "codopant": "Y", "share": 25}, "added_cations_1e14_per_cm2": {"Al": 5.44, "Y": 1.81}, "method": "Learned potentials made this structure. NEP89 quenched the two films, and PET-MAD relaxed them, and then, with every mass set to 25 u, melted the middle of the stack at 5000 K, held it at 3200 K for 4.5 ps, cooled it to 1400 K in 9 ps and then to 100 K, and relaxed it. r²SCAN at 500 eV (PAW, Γ point, dipole correction) then relaxed it for up to 12 steps, towards 0.12 eV/Å. Atoms tagged 0 stayed where the potentials put them, and those tagged 2 moved as one body. The undoped stacks' and crystalline oxides' values were calculated beforehand in the DFT code, with the same PAW files. A threshold shift is the vacuum step of a blank, which is the same stack with a layer of HfO₂, less this stack's.", "check_against_measurements": "This method missed its check: for six elements, differences between mean shifts were 0.32 V off, where 0.25 was allowed and predicting no change gives 0.44. That supports a large change's direction, and not its size. The other quantities are unchecked. Measured with Al alone, in other stacks: +40 mV for each 10¹⁴/cm² (Suarez-Segovia et al., IEEE Electron Device Letters), and +0.12 V for 0.56 nm of its oxide (Zheng et al., IEEE Transactions on Electron Devices, 2022). Measured with Y alone, in other stacks: −0.14 V for 0.1 nm of its oxide, and −0.22 V for 0.7 nm (Zheng et al., IEEE Transactions on Electron Devices, 2022).", "limits": "There is no silicon channel, gate metal or fixed charge, and the layer was put at the interface by hand. The potentials have no explicit long-range electrostatics. PET-MAD's energies favour large dipoles more than r²SCAN's do, so it probably exaggerates differences between layers. The slab's free faces can set its gap. The melt's height is fixed by an assumed volume for each oxide, which the added thickness mostly repeats.", "note": "This is one small glass. Its step scatters from glass to glass by 0.6 to 1.2 V, depending on the layer, so only the mean of many is a prediction. A state's shares are as the DFT code divides it among the atoms, and another division would give other shares.", "zero_of_the_shifts": "The blank only adds HfO₂ to HfO₂, which should shift nothing, yet its vacuum step lies 0.26 ± 0.05 V from that of the stack with no layer, for an unknown cause. So the zero of these shifts is unsure by about that much, and those from the blank were mostly more negative than the measured ones. This layer's mean shift is negative from the blank and positive from the stack with no layer, so the calculation doesn't show which way it moves a threshold.", "threshold_shift_of_all_cells_V": {"mean": -0.074, "standard_error": 0.081, "cells": 128, "mean_from_the_stack_with_no_layer": 0.19}, "r2SCAN": {"vacuum_step_hafnia_less_silica_eV": -1.852, "slab_gap_eV": 3.85, "highest_filled_state_shares": {"Si": 0.01, "O": 0.94, "Hf": 0.01, "Y": 0.02, "Al": 0.01}, "lowest_empty_state_shares": {"Si": 0.0, "O": 0.4, "Hf": 0.6, "Y": 0.0, "Al": 0.0}, "threshold_shift_V": 0.225, "largest_force_left_eV_per_angstrom": 0.083, "dopants": {"Al": {"effective_coordination_number": 4.07, "oxygen_bond_angstrom": 1.774, "share_of_its_oxygens_on_Si": 0.48, "share_of_its_oxygens_on_Hf": 0.57}, "Y": {"effective_coordination_number": 4.21, "oxygen_bond_angstrom": 2.172, "share_of_its_oxygens_on_Si": 0.6, "share_of_its_oxygens_on_Hf": 0.3}}, "Si_O_Si_bridges": 39, "oxygens_on_one_Si": 17, "O_O_bonds": 0}, "structure_from_the_learned_potentials": {"cell_angstrom": [10.5, 10.5, 29.0], "elements": "Si Si O O Si O O Si O Si Si Si O O O O Si Si O O O O Si O O O O O Si O Si O O O O O Si O Si O Si O O O O O O O O O Si O Si Si Si Si O Si O O O O O Si Si O O O O O O Si O O O O O O Hf O O O O O Hf O O Hf O Hf O O Hf O O O Hf Hf O Hf Hf O O Hf O O O O Hf Hf O Hf Hf Hf O O O O Hf O O O O O O O Hf O Hf Hf O O Hf O O O O Hf Hf Hf O Hf O O O Y O O O O O O O Al O O O Al Al Al O Al Al Y", "tags": "10011110111001011101001010100101101010011100011111101000111000010011101011221221211222222111112112122221121222212121111222111111212221212121112211111111111111111111", "positions_angstrom": [[0.12, 2.263, 16.032], [10.06, 7.42, 6.562], [2.42, 7.739, 7.701], [3.292, 8.527, 10.164], [8.284, 1.069, 12.024], [0.626, 3.415, 9.702], [6.71, 5.396, 10.624], [6.4, 3.985, 7.109], [6.46, 8.637, 11.843], [3.652, 1.143, 11.809], [7.434, 5.728, 15.988], [7.18, 6.887, 6.256], [9.618, 8.591, 7.614], [4.691, 1.686, 10.698], [2.889, 2.609, 8.625], [0.627, 9.771, 10.565], [10.172, 3.258, 10.975], [7.587, 4.291, 9.914], [6.654, 5.325, 6.166], [0.452, 3.789, 12.241], [2.307, 5.9, 5.905], [6.117, 7.909, 5.526], [5.175, 5.233, 11.111], [0.992, 3.598, 7.099], [4.316, 4.157, 10.223], [8.722, 7.001, 5.696], [0.199, 8.183, 12.746], [6.251, 1.048, 8.673], [8.091, 9.01, 7.979], [4.85, 7.853, 18.527], [3.432, 8.661, 8.551], [2.311, 1.007, 10.88], [4.31, 10.228, 12.274], [0.709, 1.144, 8.546], [7.01, 2.887, 10.397], [4.889, 4.062, 7.678], [7.87, 8.763, 11.036], [2.571, 5.163, 8.379], [4.986, 8.916, 6.15], [2.024, 6.512, 11.402], [1.641, 0.206, 9.62], [8.874, 9.944, 11.934], [0.806, 8.001, 5.658], [0.138, 6.085, 7.323], [6.625, 2.439, 6.528], [8.57, 6.754, 15.588], [6.971, 0.599, 11.205], [8.712, 7.441, 11.028], [9.454, 1.83, 11.181], [9.074, 4.443, 10.578], [3.359, 7.319, 11.242], [2.778, 10.134, 8.544], [0.095, 9.633, 12.135], [1.266, 2.675, 8.434], [3.678, 4.028, 8.745], [6.469, 0.862, 7.048], [4.582, 6.588, 10.514], [5.177, 8.991, 12.786], [10.395, 0.926, 19.441], [7.447, 4.266, 8.308], [7.717, 10.283, 6.992], [4.834, 8.659, 7.757], [3.55, 8.438, 5.464], [6.167, 1.544, 10.185], [1.484, 5.181, 7.154], [7.299, 7.582, 7.742], [3.478, 2.001, 13.136], [7.826, 9.374, 9.523], [7.81, 1.873, 13.295], [5.354, 0.035, 6.123], [4.058, 7.763, 12.723], [2.321, 7.546, 6.086], [3.372, 7.406, 15.635], [7.915, 2.696, 17.949], [3.714, 4.322, 23.485], [6.159, 7.816, 23.533], [7.819, 0.889, 19.897], [6.479, 6.064, 21.721], [7.596, 0.816, 22.0], [5.496, 2.757, 18.187], [3.758, 6.061, 21.524], [0.13, 6.632, 18.624], [2.661, 7.851, 19.957], [9.012, 9.564, 21.524], [7.596, 4.315, 22.007], [8.966, 7.817, 23.481], [3.712, 0.817, 23.476], [2.347, 7.813, 22.002], [6.154, 0.812, 23.526], [1.108, 4.801, 18.116], [5.087, 0.534, 19.213], [2.64, 4.73, 13.98], [9.108, 9.703, 19.329], [0.696, 5.803, 16.389], [8.96, 0.818, 23.477], [1.194, 3.035, 15.108], [1.434, 7.767, 17.312], [10.26, 6.064, 23.11], [8.153, 7.86, 19.791], [2.347, 4.316, 22.007], [5.012, 9.562, 23.104], [6.478, 2.566, 21.718], [1.232, 9.565, 21.722], [4.968, 8.114, 16.494], [0.364, 9.222, 18.338], [6.158, 4.311, 23.536], [9.221, 2.493, 15.45], [9.006, 2.57, 21.524], [5.009, 6.063, 23.112], [2.344, 0.816, 22.005], [3.757, 2.572, 21.526], [8.875, 6.029, 19.37], [7.599, 7.814, 22.006], [3.862, 2.385, 19.213], [1.228, 6.064, 21.715], [2.775, 9.47, 17.643], [0.406, 8.338, 15.627], [10.445, 5.676, 13.82], [9.234, 2.583, 19.408], [8.964, 4.322, 23.482], [3.76, 9.562, 21.52], [1.227, 2.565, 21.715], [2.581, 0.718, 19.815], [8.232, 10.216, 17.716], [2.643, 6.134, 17.893], [10.243, 4.363, 19.533], [1.37, 0.559, 18.097], [7.771, 4.28, 19.93], [10.259, 9.564, 23.111], [3.886, 6.128, 19.429], [0.909, 7.812, 23.532], [0.903, 0.816, 23.534], [5.009, 2.565, 23.111], [2.673, 4.202, 19.63], [0.907, 4.312, 23.532], [7.67, 5.434, 17.643], [3.716, 7.815, 23.475], [3.852, 9.447, 19.4], [10.258, 2.565, 23.109], [6.672, 0.973, 17.91], [6.015, 6.591, 15.814], [4.205, 5.751, 14.419], [6.483, 9.563, 21.713], [9.006, 6.066, 21.524], [5.403, 5.074, 19.104], [3.433, 2.696, 15.126], [6.6, 1.46, 15.719], [0.386, 0.113, 13.392], [5.881, 9.86, 16.76], [2.877, 1.976, 17.52], [4.578, 4.32, 15.641], [0.336, 2.784, 17.602], [5.682, 9.189, 14.332], [10.23, 6.707, 15.18], [8.517, 9.892, 14.883], [0.516, 0.649, 16.144], [5.089, 5.126, 12.707], [10.234, 9.912, 14.922], [0.992, 4.283, 13.819], [6.882, 10.221, 15.251], [7.312, 4.346, 15.196], [6.699, 4.069, 18.454], [7.627, 2.652, 14.88], [10.416, 6.336, 11.712]]}, "structure_after_r2SCAN": {"cell_angstrom": [10.5, 10.5, 29.0], "elements": "Si Si O O Si O O Si O Si Si Si O O O O Si Si O O O O Si O O O O O Si O Si O O O O O Si O Si O Si O O O O O O O O O Si O Si Si Si Si O Si O O O O O Si Si O O O O O O Si O O O O O O Hf O O O O O Hf O O Hf O Hf O O Hf O O O Hf Hf O Hf Hf O O Hf O O O O Hf Hf O Hf Hf Hf O O O O Hf O O O O O O O Hf O Hf Hf O O Hf O O O O Hf Hf Hf O Hf O O O Y O O O O O O O Al O O O Al Al Al O Al Al Y", "tags": "10011110111001011101001010100101101010011100011111101000111000010011101011221221211222222111112112122221121222212121111222111111212221212121112211111111111111111111", "positions_angstrom": [[0.17, 2.236, 15.797], [10.06, 7.42, 6.562], [2.42, 7.739, 7.701], [3.286, 8.498, 10.152], [8.295, 0.986, 11.874], [0.612, 3.443, 9.673], [6.742, 5.388, 10.596], [6.4, 3.985, 7.109], [6.462, 8.535, 11.792], [3.614, 1.067, 11.743], [7.438, 5.739, 15.679], [7.18, 6.887, 6.256], [9.618, 8.591, 7.614], [4.614, 1.639, 10.619], [2.889, 2.609, 8.625], [0.608, 9.664, 10.43], [10.152, 3.113, 10.915], [7.576, 4.24, 9.914], [6.654, 5.325, 6.166], [0.451, 3.425, 12.222], [2.307, 5.9, 5.905], [6.117, 7.909, 5.526], [5.21, 5.218, 11.068], [0.992, 3.598, 7.099], [4.324, 4.141, 10.218], [8.722, 7.001, 5.696], [0.162, 8.063, 12.586], [6.251, 1.048, 8.673], [8.091, 9.01, 7.979], [4.95, 7.816, 18.213], [3.432, 8.661, 8.551], [2.238, 0.948, 10.876], [4.284, 10.135, 12.137], [0.709, 1.144, 8.546], [6.932, 2.871, 10.41], [4.889, 4.062, 7.678], [7.852, 8.674, 10.96], [2.571, 5.163, 8.379], [4.986, 8.916, 6.15], [2.05, 6.408, 11.291], [1.614, 0.176, 9.58], [8.856, 9.853, 11.808], [0.806, 8.001, 5.658], [0.138, 6.085, 7.323], [6.625, 2.439, 6.528], [8.601, 6.708, 15.22], [6.889, 0.553, 11.207], [8.702, 7.366, 10.852], [9.409, 1.68, 10.906], [9.054, 4.327, 10.603], [3.363, 7.25, 11.17], [2.778, 10.134, 8.544], [0.072, 9.522, 11.984], [1.266, 2.675, 8.434], [3.678, 4.028, 8.745], [6.469, 0.862, 7.048], [4.621, 6.571, 10.453], [5.158, 8.928, 12.676], [10.497, 0.869, 19.169], [7.447, 4.266, 8.308], [7.717, 10.283, 6.992], [4.834, 8.659, 7.757], [3.55, 8.438, 5.464], [6.114, 1.518, 10.18], [1.484, 5.181, 7.154], [7.299, 7.582, 7.742], [3.521, 1.891, 13.089], [7.779, 9.384, 9.499], [7.956, 1.884, 13.116], [5.354, 0.035, 6.123], [4.048, 7.689, 12.664], [2.321, 7.546, 6.086], [3.316, 7.44, 15.465], [8.018, 2.686, 17.648], [3.838, 4.29, 23.146], [6.283, 7.784, 23.193], [7.927, 0.85, 19.568], [6.603, 6.033, 21.381], [7.72, 0.785, 21.661], [5.589, 2.727, 17.868], [3.882, 6.029, 21.185], [0.204, 6.599, 18.255], [2.776, 7.839, 19.622], [9.136, 9.532, 21.184], [7.72, 4.284, 21.667], [9.09, 7.785, 23.142], [3.837, 0.785, 23.136], [2.471, 7.782, 21.663], [6.278, 0.78, 23.186], [1.186, 4.779, 17.771], [5.188, 0.546, 18.99], [2.674, 4.688, 13.743], [9.239, 9.657, 18.978], [0.774, 5.767, 16.037], [9.084, 0.787, 23.138], [1.326, 2.986, 14.971], [1.565, 7.728, 16.942], [10.384, 6.032, 22.77], [8.262, 7.833, 19.458], [2.471, 4.284, 21.667], [5.136, 9.53, 22.765], [6.602, 2.535, 21.379], [1.356, 9.533, 21.383], [4.99, 8.182, 16.189], [0.501, 9.188, 18.015], [6.282, 4.28, 23.197], [9.317, 2.671, 15.212], [9.13, 2.538, 21.185], [5.134, 6.031, 22.773], [2.468, 0.784, 21.666], [3.881, 2.54, 21.186], [8.966, 6.003, 19.025], [7.723, 7.782, 21.667], [3.967, 2.376, 18.922], [1.352, 6.032, 21.376], [2.914, 9.471, 17.312], [0.414, 8.298, 15.353], [10.477, 5.558, 13.533], [9.365, 2.561, 19.082], [9.088, 4.29, 23.143], [3.884, 9.53, 21.18], [1.351, 2.533, 21.376], [2.685, 0.691, 19.501], [8.378, 10.223, 17.379], [2.707, 6.084, 17.595], [10.338, 4.355, 19.211], [1.46, 0.524, 17.814], [7.876, 4.252, 19.596], [10.383, 9.532, 22.772], [3.987, 6.099, 19.091], [1.033, 7.78, 23.193], [1.027, 0.784, 23.194], [5.133, 2.533, 22.772], [2.763, 4.171, 19.326], [1.031, 4.28, 23.193], [7.722, 5.441, 17.322], [3.84, 7.783, 23.135], [3.977, 9.425, 19.072], [10.382, 2.533, 22.77], [6.783, 0.964, 17.707], [6.03, 6.634, 15.542], [4.156, 5.749, 14.283], [6.607, 9.531, 21.373], [9.13, 6.035, 21.184], [5.491, 5.013, 18.825], [3.556, 2.673, 15.038], [6.68, 1.454, 15.484], [0.399, 0.021, 13.201], [5.979, 9.858, 16.609], [2.968, 1.941, 17.236], [4.511, 4.405, 15.604], [0.409, 2.705, 17.375], [5.642, 9.197, 14.225], [10.271, 6.672, 14.836], [8.517, 9.848, 14.619], [0.481, 0.615, 15.901], [5.152, 5.106, 12.658], [10.225, 9.868, 14.726], [1.041, 4.178, 13.65], [6.932, 10.223, 15.078], [7.244, 4.335, 14.94], [6.79, 4.047, 18.127], [7.698, 2.669, 14.668], [10.423, 6.256, 11.46]]}, "run_times": ["melt and quench of 2 cells with the learned potential PET-MAD, 64 runs (164 atoms): 2,008 to 5,995 s each on 4 vCPUs (AMD EPYC, Intel Xeon).", "r²SCAN relaxation, 128 runs (164 atoms): 88 to 833 s each on 16 vCPUs (AMD EPYC, Intel Xeon).", "HSE06 single point, 4 runs (164 atoms): 411 to 614 s each on 16 vCPUs (AMD EPYC)."]}